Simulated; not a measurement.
{"formula": "SrNbVO6", "space_group": "P3", "property": "Seebeck coefficient against doping and temperature", "of": {"carriers": "electrons"}, "method": {"name": "Boltzmann equation at a constant relaxation time, on HSE06's bands with spin–orbit coupling, as our own script fitted them to its levels and r²SCAN's", "program": "The DFT code and BoltzTraP2 26.3.1", "known_error": "In our only tests with gaps over 1 eV in r²SCAN, on three oxides and TiCoSb, whose gaps reach 2.2 eV, it fell short of all 14 measured coefficients, typically by a third."}, "notes": ["BoltzTraP2 interpolated the bands from 116 k-points that symmetry leaves distinct, and misses further points near the edges by about 3 meV.", "Each mass is that of one parabolic band with as many electrons and the same conductivity or Seebeck coefficient.", "The values without an axis are for grains of all orientations side by side.", "While one sign of carrier conducts, the coefficient depends on how the relaxation time changes with energy, and not on its length. The second set of values has scattering in proportion to the density of states, which in doped crystals missed measurements by more, nearly always falling short, and sometimes had the wrong sign.", "Doping only moves the Fermi level in the static crystal's bands, which is crude at 10²¹ per cm³. Phonon drag and polarons are left out, and whether the crystal can be so doped or so heated isn't calculated.", "The remaining notes are on the crystal's structure and ground state.", "In our tests on thirteen oxides of pentavalent V, the gap in r²SCAN was from 13% narrower than the measured one to 30% wider, and more often wider."], "caution": "Some of these results are doubtful; see the notes after them.", "structure": {"cell": {"a": 5.161, "c": 5.337}, "sites": [["Sr", "1a", 0, 0, 0], ["Nb", "1b", "1/3", "2/3", 0.4476], ["V", "1c", "2/3", "1/3", 0.5534], ["O", "3d", 0.3841, 0.0158, 0.2974], ["O", "3d", 0.3946, 0.3824, 0.704]], "relaxed_in": "r²SCAN", "starting_structure": "a calculated one from the Alexandria database"}, "values": {"net_doping_per_cm3": [1e+18, 1e+19, 1e+20, 1e+21], "seebeck_coefficient_microvolt_per_K": {"300 K": [-799, -601, -402, -204], "600 K": [-854, -656, -457, -259], "900 K": [-884, -686, -487, -288]}, "seebeck_coefficient_with_scattering_by_density_of_states_microvolt_per_K": {"300 K": [-751, -552, -355, -165], "600 K": [-833, -635, -437, -240], "900 K": [-875, -676, -478, -280]}, "seebeck_coefficient_by_axis_microvolt_per_K": {"a": {"300 K": [-799, -601, -403, -204], "600 K": [-853, -655, -456, -257], "900 K": [-882, -684, -485, -286]}, "c": {"300 K": [-798, -600, -402, -207], "600 K": [-872, -674, -475, -278], "900 K": [-910, -711, -513, -315]}}, "conductivity_over_relaxation_time_1e18_per_ohm_m_s": {"300 K": [0.0037, 0.037, 0.37, 3.4], "600 K": [0.0019, 0.019, 0.19, 1.8], "900 K": [0.0012, 0.012, 0.12, 1.2]}, "conductivity_over_relaxation_time_by_axis_1e18_per_ohm_m_s": {"a": {"300 K": [0.0053, 0.053, 0.52, 4.8], "600 K": [0.0027, 0.027, 0.27, 2.5], "900 K": [0.0017, 0.017, 0.17, 1.7]}, "c": {"300 K": [0.00067, 0.0067, 0.066, 0.6], "600 K": [0.00037, 0.0037, 0.036, 0.35], "900 K": [0.00027, 0.0027, 0.026, 0.26]}}, "fermi_level_above_the_conduction_band_bottom_eV": {"300 K": [-0.19, -0.13, -0.07, -0.01], "600 K": [-0.44, -0.32, -0.2, -0.08], "900 K": [-0.7, -0.52, -0.34, -0.16]}, "conductivity_mass_in_electron_masses": {"300 K": [7.5, 7.5, 7.6, 8.3], "600 K": [15, 15, 15, 16], "900 K": [23, 23, 23, 24]}, "seebeck_mass_in_electron_masses": {"300 K": [11, 11, 11, 10], "600 K": [8.2, 8.2, 8.1, 7.9], "900 K": [6.9, 6.9, 6.8, 6.7]}, "highest_power_factor_over_relaxation_time_1e10_W_per_m_K2_s": {"300 K": 14, "600 K": 12, "900 K": 9.9}, "doping_at_that_power_factor_per_cm3": {"300 K": 1e+21, "600 K": 1e+21, "900 K": 1e+21}, "seebeck_coefficient_at_that_power_factor_microvolt_per_K": {"300 K": -204, "600 K": -259, "900 K": -288}, "gap_of_these_bands_eV": 4.38}, "ground_state": {"method": "r²SCAN", "program": "dft", "energy_above_hull_meV_per_atom": 47, "magnetic_order": "none"}, "notes_on_the_results": {"notes": ["The electrons are so heavy that they may hop rather than move in bands, which the calculation assumes.", "The bands are r²SCAN's, corrected by a fit to HSE06's own levels at 45 k-points. Near the edges the fit misses a point that is left out of it by about 4 meV, on average.", "The bands have a gap of 4.38 eV, against a gap of 3.23 eV in r²SCAN with spin–orbit coupling.", "Within 0.3 eV of their bottom, the conduction bands have minima at M (3 valleys), at A (one valley, 0.07 eV higher), at a point near k = (0.55, −0.15, 0.1) (one valley, in one spin–orbit branch, 0.12 eV higher), at L (one valley, in one spin–orbit branch, 0.13 eV higher) and further off at other points. Here k is in the reciprocal axes of the conventional cell. Valleys with a barrier of under 15 meV between them count as one. Where the coupling parts the spins, a valley that is named for a point may lie beside it.", "The highest power factor is sought among the dopings of 10¹⁷ to 10²¹ per cm³ that give the coefficient the carriers' own sign, and leave the Fermi level within 0.5 eV of the gap. At 300, 600 and 900 K it is still rising at one of those limits."]}, "run_times": {"this_property": ["r²SCAN+SOC single point with band energies, 4 runs (9 atoms, 81 k-points): from 8 s (bands at 14 k-points) to 9 s (bands at 100 k-points) on 16 vCPUs (AMD EPYC), summing to 34 s.", "Gaussian-process model of a hybrid's correction to the bands, 3 runs: 1 to 2 s each on 4 vCPUs (AMD EPYC), summing to 4 s.", "HSE06+SOC single point with band energies, 2 runs (9 atoms, 4×4×4 k-mesh, light settings): 73 s (bands at 13 k-points) and 2.5 min (bands at 18 k-points) on 16 vCPUs (AMD EPYC).", "BoltzTraP2, band interpolation and Boltzmann transport (9 atoms, 20 bands, 116 irreducible k-points): 13 s on 4 vCPUs (AMD EPYC).", "BoltzTraP2, band interpolation and search for valleys (9 atoms, 20 bands, 116 irreducible k-points): 3 s on 4 vCPUs (AMD EPYC).", "Together these used 69 vCPU-minutes."]}}